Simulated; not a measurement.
{"formula": "NdRhSi2", "space_group": "Cmcm", "property": "surface energy and work function", "of": {"face": "(1 1 0)", "termination": "Nd, with Si at 0.60 Å beneath it as cut"}, "method": {"name": "r²SCAN on a slab", "program": "our DFT code", "known_error": "In our r²SCAN tests, work functions were 0.2 eV too low on average and up to 0.7 (37 faces of 16 crystals), and five elements' mean surface energies within 21% of measurement; compounds' are untested."}, "notes": ["The surface stress is rough: in our test on one face of a metal, it went from 0.8 to 1.9 N/m with the mesh and the thickness.", "The cut breaks 22.2 Nd–Si (3.18 to 3.23 Å), 11.1 Nd–Rh (3.24 Å) and 5.5 Rh–Si (2.43 Å) bonds per nm², for the two new faces together.", "The slab is bare and stoichiometric. A learned potential (PET-OMat) chose its cut and starting positions, from which r²SCAN relaxed it. A reconstruction may have been missed, and no other thickness was tried.", "The remaining notes are on the crystal's structure and ground state.", "Nd is calculated as trivalent, with its 4f electrons held in the core, so their moment and levels are left out. Its PAW file is pslibrary's, regenerated with an added f projector that was set by agreement with VASP."], "structure": {"cell": {"a": 4.26, "b": 16.739, "c": 4.175}, "sites": [["Nd", "4c", 0, 0.1052, 0.25], ["Rh", "4c", 0, 0.3198, 0.25], ["Si", "4c", 0, 0.4602, 0.25], ["Si", "4c", 0, 0.7505, 0.25]], "relaxed_in": "r²SCAN", "starting_structure": "a calculated one from the Materials Project", "slab": {"atoms": 24, "thickness_A": 12.4, "surface_cell": {"a": 4.17, "b": 8.64, "gamma": 90.0}}}, "values": {"surface_energy_J_per_m2": 1.5, "work_function_eV": 3.12, "tensile_surface_stress_averaged_over_directions_N_per_m": 1.6, "outer_atoms_move_out_from_slab_middle_A": {"Nd": -0.22}}, "ground_state": {"method": "r²SCAN", "program": "our DFT code", "energy_above_hull_meV_per_atom": 6, "magnetic_order_without_4f_moments": "none"}, "run_times": {"this_property": ["The learned potential PET-OMat, first guess at the structure, which DFT may not use (8 atoms): 12 s on 4 vCPUs (AMD EPYC).", "The learned potential PET-OMat, screening and relaxations of candidate slabs, 3 runs (at most 112 atoms): from 34 s (1 face) to 3.2 min (13 faces) on 16 vCPUs (AMD EPYC), summing to 4.6 min.", "Our DFT code, r²SCAN relaxation in a fixed cell, 6 runs (cell with vacuum): from 14 s (16 atoms, 81 k-points, 4 steps) to 59 s (32 atoms, 45 k-points, 6 steps) on 16 vCPUs (AMD EPYC), summing to 4.1 min.", "Our DFT code, r²SCAN single point, 11 runs: from 17 s (8 atoms, 1,352 k-points) to 62 s (32 atoms, 100 k-points, cell with vacuum) on 16 vCPUs (AMD EPYC), summing to 6.5 min.", "Together these used 4.1 vCPU-hours.", "These runs were for 6 cuts of its faces together."]}}